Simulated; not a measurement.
{"formula": "Ca3CuAg2", "space_group": "Pnma", "property": "Bader charges", "method": {"name": "r²SCAN, with Bader's analysis of the density", "program": "our DFT code", "known_error": "In our tests on over 100 crystals, our DFT code's and VASP's mean charges of an element differed by 0.01 e in the median, and by about 0.3 e at most, in perchlorates, where our DFT code's match a calculation with all the electrons."}, "notes": ["Sites are numbered by element in the order of the structure's list, and are given only where an element's atoms differ by 0.05 e or more.", "A Bader charge is not an oxidation state: in a salt it's usually smaller, and in an alloy it also counts how the atoms share the space.", "Our own script averages the atoms' charges, and gives any maximum of the density on a bond between two like atoms of a non-metal or metalloid to those atoms.", "Electrons between the atoms, as in an electride, count as an atom's unless the density has a maximum there."], "values": {"mean_charges_e": {"Ca": 1.33, "Cu": -0.87, "Ag": -1.56}, "charges_of_unlike_sites_e": {"Ag1": -1.72, "Ag2": -1.4}, "mean_basin_volumes_Å3": {"Ca": 16.6, "Cu": 25.0, "Ag": 40.8}}, "structure": {"cell": {"a": 12.038, "b": 4.377, "c": 11.881}, "sites": [["Ca", "4c", 0.0496, 0.25, 0.127], ["Ca", "4c", 0.2192, 0.25, 0.8007], ["Ca", "4c", 0.3816, 0.25, 0.0589], ["Cu", "4c", 0.1243, 0.25, 0.3739], ["Ag", "4c", 0.3027, 0.25, 0.4996], ["Ag", "4c", 0.4802, 0.25, 0.8141]], "relaxed_in": "r²SCAN", "starting_structure": "a calculated one from the Alexandria database"}, "ground_state": {"method": "r²SCAN", "program": "our DFT code", "energy_above_hull_meV_per_atom": 17, "magnetic_order": "none"}, "run_times": {"this_property": ["Our DFT code, r²SCAN single point with Bader charges (24 atoms, 144 k-points): 46 s on 16 vCPUs (Intel Xeon)."]}}